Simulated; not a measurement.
{"formula": "BaZnMnTe3", "space_group": "Cmcm", "property": "magnetocrystalline anisotropy and orbital moments", "method": {"name": "r²SCAN with spin–orbit coupling, in the projected form, by second variation, without the spins' canting", "program": "dft", "known_error": "On insulators with first-row d³ or high-spin d⁵ ions in our tests, it missed the measured anisotropy by up to 0.35 meV per magnetic atom. On eight of those in the DFT code, second variation missed by up to 0.13 meV, which was half of that crystal's measured value, and gave the wrong sign for one with a tiny anisotropy. r²SCAN has no unique form for spins that can tilt. On 60 random magnets with small cells, in the DFT code but with older PAW data and coarser k-meshes, the spin–orbit part in its multicollinear form, which we trust less, differed from the projected form's by a median of 21%, and had the other sign for 6."}, "notes": ["These values belong to the calculated collinear order, which may well not be the real one, and another order would have others.", "The anisotropy is for 0 K, and includes the dipolar energy. We haven't tested the orbital moments against measurements.", "The remaining notes are on the crystal's structure and ground state.", "Without a U, the gap in r²SCAN+rVV10 of a compound with moments on an open d shell can be several times too narrow.", "r²SCAN+rVV10 can choose the wrong magnetic order, or give one to a crystal that really has none."], "caution": "Some of these results are doubtful; see the notes after them.", "structure": {"cell": {"a": 4.37, "b": 14.768, "c": 11.13}, "sites": [["Ba", "4c", 0, 0.244, 0.25], ["Zn", "4c", 0, 0.534, 0.25], ["Mn", "4a", 0, 0, 0], ["Te", "4c", 0, 0.9295, 0.25], ["Te", "8f", 0, 0.3691, 0.5526]], "relaxed_in": "r²SCAN+rVV10", "starting_structure": "a calculated one from the Open Quantum Materials Database"}, "values": {"anisotropy_constant_MJ_per_m3": 0.0058, "anisotropy_energy_meV_per_magnetic_atom": 0.0065, "easy_axis": "c", "hard_axis": "a", "direction_is_clear_of_the_known_error": false, "orbital_moments_μB": {"spins along c": {"Mn": 0.025}, "spins along b": {"Mn": 0.025}}}, "ground_state": {"method": "r²SCAN+rVV10", "program": "dft", "energy_above_hull_meV_per_atom": 61, "magnetic_order": "antiferromagnetic"}, "notes_on_the_results": {"notes": ["In the calculated order, spins are parallel out to 4.37 Å, and opposed in all of the Mn–Mn pairs at 5.56 Å and in all at 7.08 Å. The real crystal's pattern can be another.", "Spin–orbit coupling is added to the collinear state by second variation. In r²SCAN the spin moments within atomic spheres are Mn ±4.52 μB. Without spin–orbit coupling, and on a rough k-mesh, the gap is about 1.2 eV.", "The easiest direction comes out as c. Spins along b cost 0.0065 meV per magnetic atom more, and along a, the hardest, 0.0243. The barrier between the first two is K = 0.0058 MJ/m³, to within about 0.0051 from the k-points and their smearing. K is too near its error, so which direction is easier isn't settled.", "In meV per magnetic atom, the energy along b less that along c is made of +0.050 from spin–orbit coupling in second variation and −0.044 from the dipolar fields between the atoms (without a sample's shape). Half the change in each element's spin–orbit energy is Ba +0.003, Zn +0.000, Mn −0.034, Te +0.082. That splits what two elements cause together equally between them, and would add up to the first part if second order were exact.", "Orbital moments are means over a site's atoms, projected on orthogonalised (Löwdin) atomic orbitals, in second variation, and positive where parallel to the atom's spin.", "The dipolar part is summed over the spin density of the run without spin–orbit coupling. It leaves out each atom's field on itself, taking an atom to be all the points that lie nearest to it.", "In its projected form, r²SCAN sees the spin density only along the direction that is being tested, so a tilt of the spins away from that direction has no exchange field. Symmetry lets the spins cant when they lie along some of these directions. The projected form leaves out the energy of that canting, which can exceed the whole anisotropy, and reverse its sign. Second variation in the multicollinear form, which includes canting but can also give an ion a false anisotropy, above all one of spin ½, would make the whole energy along b less that along c +0.0227 meV per magnetic atom, in place of +0.0065.", "The finest k-mesh has 192 points, with a smearing of 0.05 eV. The directions are compared by their free energies at that smearing. The PAW data and the cutoff, of 528 eV, are the defaults of the DFT code."]}, "run_times": {"this_property": ["r²SCAN single point (12 atoms, 24 k-points, spin-polarised): 16 s on 4 vCPUs (Intel Xeon).", "NumPy and SciPy, dipolar sum over the spin density: 12 s on 4 vCPUs (Intel Xeon).", "r²SCAN single point with force-theorem magnetic anisotropy, continued from the converged state, 3 runs (12 atoms, 24 k-points, spin-polarised): from 51 s to 3.1 min (192-point k-mesh for the non-self-consistent bands) on 4 vCPUs (Intel Xeon), summing to 6.3 min.", "Together these used 27 vCPU-minutes."]}}